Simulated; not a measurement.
{"formula": "Sr3MgMn2O7", "space_group": "Pmm2", "property": "Bader charges", "method": {"name": "r²SCAN+U (U = 1.7 eV on Mn), with Bader's analysis of the density", "program": "our DFT code", "known_error": "In our tests on over 100 crystals, our DFT code's and VASP's mean charges of an element differed by 0.01 e in the median, and by about 0.3 e at most, in perchlorates, where our DFT code's match a calculation with all the electrons."}, "notes": ["Sites are numbered by element in the order of the structure's list, and are given only where an element's atoms differ by 0.05 e or more.", "A Bader charge is not an oxidation state: in a salt it's usually smaller, and in an alloy it also counts how the atoms share the space.", "Our own script averages the atoms' charges, and gives any maximum of the density on a bond between two like atoms of a non-metal or metalloid to those atoms.", "Electrons between the atoms, as in an electride, count as an atom's unless the density has a maximum there.", "The remaining notes are on the crystal's structure and ground state.", "r²SCAN+U can choose the wrong magnetic order, or give one to a crystal that really has none."], "caution": "The crystal's structure or ground state is in some doubt; see the notes after the results.", "values": {"mean_charges_e": {"Sr": 1.58, "Mg": 1.74, "Mn": 1.73, "O": -1.42}, "charges_of_unlike_sites_e": {"Mn1": 1.53, "Mn2": 1.93, "O1": -1.49, "O2": -1.26, "O3": -1.51, "O4": -1.3, "O5": -1.54, "O6": -1.37, "O7": -1.46}, "mean_basin_volumes_Å3": {"Sr": 16.5, "Mg": 4.8, "Mn": 8.3, "O": 14.2}}, "structure": {"cell": {"a": 3.701, "b": 3.968, "c": 11.588}, "sites": [["Sr", "1a", 0, 0, 0], ["Sr", "1a", 0, 0, 0.3023], ["Sr", "1d", 0.5, 0.5, 0.526], ["Mg", "1d", 0.5, 0.5, 0.8126], ["Mn", "1a", 0, 0, 0.6993], ["Mn", "1d", 0.5, 0.5, 0.1519], ["O", "1a", 0, 0, 0.5228], ["O", "1b", 0, 0.5, 0.1502], ["O", "1b", 0, 0.5, 0.7209], ["O", "1c", 0.5, 0, 0.1508], ["O", "1c", 0.5, 0, 0.783], ["O", "1d", 0.5, 0.5, 0.322], ["O", "1d", 0.5, 0.5, 0.9804]], "relaxed_in": "r²SCAN+U (U = 1.7 eV on Mn)", "starting_structure": "a calculated one from the Materials Project"}, "ground_state": {"method": "r²SCAN+U", "program": "our DFT code", "energy_above_hull_meV_per_atom": 65, "magnetic_order": "ferrimagnetic", "kind_of_order_is_decided_in_this_method": false}, "notes_on_the_results": {"notes": ["The remaining notes are on the crystal's structure and ground state.", "Learned potentials relaxed some other structures of this formula and put them higher, and DFT didn't calculate them, so one may still be lower.", "The magnetic order is undecided, since the lowest states are too close to rank with confidence.", "The crystal comes out as a metal with its U, which suits insulators: a U favours moments, and an order of charges or orbitals that would open a gap can be missed."]}, "run_times": {"this_property": ["Our DFT code, r²SCAN+U single point with Bader charges (52 atoms, 150 k-points, spin-polarised): 7.0 min on 16 vCPUs (AMD EPYC)."]}}